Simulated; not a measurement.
{"material": "amorphous Tm₀.₈Nb₀.₂O₁.₇ on InP", "family": "amorphous insulators on silicon, germanium and other cubic channels", "design": {"channel": "InP", "host": "Tm", "guest": "Nb", "share": 0.2, "nitrogen": 0}, "what": "one cell of amorphous Tm₀.₈Nb₀.₂O₁.₇", "formula": "Nb7Tm29O61", "method": "Quenched from the melt with the learned potential PET-MAD, which also gave the vibrations, and relaxed with its cell in r²SCAN (our DFT code). The gap with vibrations is from one snapshot, so its difference from the gap at rest is noisy. A gap is at Γ. It passes over one filled level for every 20 anions, and up to as many empty ones that are spread over fewer than ten atoms. The optical permittivity is from r²SCAN in VASP.", "check_against_measurements": {"summary": "This method failed its check, against internal photoemission from one group on 12 channels and photoemission from seven groups on silicon. Between channels, a change in the insulator's conduction edge over the channel's valence edge was 0.68 eV off (root mean square), where 0.5 was allowed and predicting no change gives 0.70. A change of insulator was 0.69 eV off for electrons, against 0.64, and 0.87 for holes, against 0.92. Without silica, both were about twice as far off as predicting no change. Against internal photoemission, the conduction edges of insulators other than silica lay 0.5 eV too low on silicon, on average, and 0.5 eV too high on germanium. Barriers for holes were 0.7 eV too high on average, and Al₂O₃'s and HfO₂'s on silicon 0.9 to 2.3 eV too high. Nine of the alloy channels weren't compared, SiGe among them. The channel's gap, which the barrier for electrons subtracts, is unchecked, as are the density, the permittivity and the bonds.", "properties": {}}, "known_limit": "Where our DFT code holds a lanthanide's 4f shell in the core, it uses pslibrary's PAW files with an added f projector. That projector was set by agreement with VASP, so a repeat in VASP isn't wholly independent.", "caveats": ["The learned potential treated Tm as Lu. DFT has Tm with its 4f shell in the core, so the edges leave out any 4f levels.", "By our own rule, a cell is partly crystallised if its cations' strongest Bragg peak is over half a perfect crystal's. Glassy ones have 0.15 to 0.4 of it, and some lie between.", "The hybrid's gaps of these glasses can miss those of real films by about 2 eV either way. Silica's is 9.9 eV against a measured 8.9 (Afanas'ev and Stesmans, 2000)."], "quench_ps": 14.7, "partly_crystallised": false, "density_g_cm3": 8.287, "optical_permittivity_zz": 4.094, "gap_ev": {"r2scan": 3.707, "hse06": 4.791, "dielectric_dependent_pbe0": 5.508, "dielectric_dependent_pbe0_with_vibrations": 5.37}, "cations": {"Nb": {"anions_around": 5.857, "median_bond_angstrom": 1.994}, "Tm": {"anions_around": 6.517, "median_bond_angstrom": 2.249}}, "largest_force_left_ev_angstrom": 0.023, "structure_from_learned_potential": {"lattice_angstrom": [[10.977, 0.0, 0.0], [0.0, 10.977, 0.0], [0.0, 0.0, 10.977]], "sites_fractional": [["Nb", 0.2038, 0.1127, 0.2901], ["O", 0.487, 0.4107, 0.3371], ["O", 0.3393, 0.9429, 0.9324], ["Tm", 0.521, 0.9568, 0.0235], ["Tm", 0.3498, 0.3054, 0.4575], ["Tm", 0.9672, 0.299, 0.1558], ["Tm", 0.5197, 0.6128, 0.0542], ["Tm", 0.8431, 0.5695, 0.2131], ["O", 0.214, 0.3667, 0.5908], ["O", 0.3146, 0.2394, 0.2674], ["O", 0.5389, 0.1587, 0.0498], ["Tm", 0.7329, 0.119, 0.9088], ["O", 0.9517, 0.3309, 0.5857], ["O", 0.1405, 0.4169, 0.8606], ["O", 0.2898, 0.4308, 0.1098], ["Tm", 0.2509, 0.5576, 0.6179], ["Tm", 0.1996, 0.0726, 0.9992], ["O", 0.0805, 0.8772, 0.6685], ["Nb", 0.2912, 0.4559, 0.943], ["Tm", 0.2415, 0.7635, 0.8954], ["O", 0.9183, 0.9536, 0.1841], ["O", 0.3556, 0.6653, 0.2125], ["O", 0.7243, 0.9789, 0.0511], ["O", 0.0881, 0.2265, 0.3898], ["Tm", 0.957, 0.8534, 0.3525], ["Nb", 0.8067, 0.3277, 0.6879], ["O", 0.6551, 0.3171, 0.8148], ["O", 0.2972, 0.7244, 0.4781], ["Tm", 0.7298, 0.4199, 0.9773], ["Nb", 0.9069, 0.8864, 0.0274], ["Nb", 0.4395, 0.9642, 0.7601], ["O", 0.5966, 0.2032, 0.2917], ["O", 0.7683, 0.2133, 0.5264], ["O", 0.0726, 0.8918, 0.9716], ["Tm", 0.2772, 0.8274, 0.3055], ["Tm", 0.5549, 0.5073, 0.7298], ["O", 0.1437, 0.9636, 0.3853], ["Tm", 0.1852, 0.252, 0.752], ["O", 0.244, 0.4856, 0.3902], ["O", 0.0762, 0.1293, 0.865], ["Tm", 0.6259, 0.8156, 0.2892], ["O", 0.5258, 0.9567, 0.6119], ["O", 0.0817, 0.1269, 0.6137], ["O", 0.3796, 0.4068, 0.7836], ["O", 0.5152, 0.2488, 0.5313], ["Tm", 0.4148, 0.5792, 0.3751], ["Tm", 0.475, 0.7695, 0.5574], ["O", 0.8405, 0.9343, 0.8627], ["O", 0.3384, 0.8295, 0.7087], ["O", 0.4585, 0.8868, 0.3806], ["O", 0.8378, 0.166, 0.752], ["O", 0.4387, 0.5609, 0.5832], ["Tm", 0.7507, 0.6285, 0.4965], ["O", 0.9003, 0.6803, 0.7743], ["Tm", 0.0023, 0.5519, 0.9008], ["Tm", 0.2145, 0.9927, 0.5696], ["O", 0.671, 0.5184, 0.1394], ["O", 0.3241, 0.0931, 0.7217], ["O", 0.9167, 0.0082, 0.4842], ["O", 0.64, 0.69, 0.6609], ["O", 0.096, 0.7387, 0.2706], ["O", 0.8698, 0.4273, 0.8082], ["O", 0.0608, 0.5875, 0.5528], ["O", 0.1468, 0.6556, 0.7619], ["O", 0.2812, 0.9975, 0.1845], ["Tm", 0.9754, 0.0272, 0.7473], ["O", 0.3733, 0.6144, 0.9137], ["Tm", 0.6541, 0.3416, 0.4219], ["Nb", 0.0103, 0.7201, 0.6519], ["O", 0.8723, 0.2121, 0.3081], ["Tm", 0.0669, 0.4222, 0.4461], ["O", 0.5832, 0.6761, 0.4157], ["Tm", 0.4684, 0.3033, 0.1688], ["O", 0.2902, 0.2427, 0.9381], ["O", 0.5542, 0.7927, 0.1145], ["O", 0.8028, 0.2363, 0.0529], ["Tm", 0.7401, 0.1042, 0.2075], ["O", 0.688, 0.983, 0.3457], ["O", 0.805, 0.7321, 0.3108], ["Tm", 0.7134, 0.7542, 0.8257], ["O", 0.6455, 0.5868, 0.8942], ["O", 0.5471, 0.8489, 0.8574], ["O", 0.6988, 0.4449, 0.6053], ["O", 0.3217, 0.1047, 0.4482], ["O", 0.0198, 0.4595, 0.2586], ["O", 0.7937, 0.4819, 0.3794], ["Nb", 0.9307, 0.1705, 0.4741], ["O", 0.8958, 0.7624, 0.5322], ["O", 0.9095, 0.4652, 0.0491], ["Tm", 0.4734, 0.2498, 0.8736], ["O", 0.8657, 0.7262, 0.0299], ["O", 0.1039, 0.1601, 0.1493], ["Tm", 0.534, 0.0682, 0.4422], ["O", 0.4941, 0.4069, 0.9986], ["O", 0.1584, 0.6104, 0.0067], ["Tm", 0.1747, 0.5719, 0.2023], ["O", 0.5562, 0.0754, 0.8369]]}, "structure_after_r2scan": {"lattice_angstrom": [[10.689, 0.279, 0.282], [0.279, 11.174, 0.309], [0.282, 0.309, 10.971]], "sites_fractional": [["Nb", 0.2352, 0.1164, 0.2868], ["O", 0.5069, 0.402, 0.3556], ["O", 0.3105, 0.9351, 0.9324], ["Tm", 0.4793, 0.9709, 0.0377], ["Tm", 0.3584, 0.2966, 0.4588], ["Tm", 0.0132, 0.3316, 0.1755], ["Tm", 0.5061, 0.627, 0.0531], ["Tm", 0.8255, 0.569, 0.2114], ["O", 0.2187, 0.355, 0.5981], ["O", 0.3479, 0.24, 0.2594], ["O", 0.5369, 0.1637, 0.0555], ["Tm", 0.7138, 0.118, 0.9412], ["O", 0.9529, 0.3404, 0.5948], ["O", 0.1432, 0.4333, 0.8439], ["O", 0.1929, 0.4092, 0.1034], ["Tm", 0.2488, 0.5233, 0.6686], ["Tm", 0.1562, 0.0508, 0.012], ["O", 0.0534, 0.8776, 0.6371], ["Nb", 0.2707, 0.4691, 0.9571], ["Tm", 0.2231, 0.7702, 0.881], ["O", 0.9578, 0.9668, 0.1429], ["O", 0.3687, 0.6334, 0.2052], ["O", 0.7179, 0.9665, 0.0902], ["O", 0.1113, 0.2453, 0.3851], ["Tm", 0.9835, 0.861, 0.3178], ["Nb", 0.811, 0.3202, 0.7061], ["O", 0.6464, 0.322, 0.8393], ["O", 0.3155, 0.736, 0.4499], ["Tm", 0.7413, 0.4114, 0.9844], ["Nb", 0.8756, 0.8665, 0.0352], ["Nb", 0.4339, 0.9636, 0.7667], ["O", 0.6321, 0.1943, 0.3043], ["O", 0.7909, 0.1968, 0.5493], ["O", 0.0416, 0.8835, 0.9326], ["Tm", 0.3191, 0.8287, 0.278], ["Tm", 0.548, 0.5094, 0.7473], ["O", 0.1761, 0.9623, 0.3698], ["Tm", 0.1754, 0.2389, 0.764], ["O", 0.2551, 0.4768, 0.3764], ["O", 0.0533, 0.1259, 0.8676], ["Tm", 0.6427, 0.8353, 0.2777], ["O", 0.5376, 0.9448, 0.6244], ["O", 0.0617, 0.11, 0.6063], ["O", 0.3743, 0.4106, 0.7962], ["O", 0.5261, 0.2331, 0.5371], ["Tm", 0.4247, 0.5722, 0.386], ["Tm", 0.4721, 0.773, 0.553], ["O", 0.8049, 0.932, 0.8762], ["O", 0.3245, 0.8411, 0.6998], ["O", 0.4758, 0.9058, 0.3809], ["O", 0.8277, 0.1627, 0.7778], ["O", 0.4293, 0.5652, 0.5938], ["Tm", 0.7504, 0.6176, 0.5246], ["O", 0.8746, 0.6677, 0.7218], ["Tm", 0.9853, 0.5663, 0.8926], ["Tm", 0.2204, 0.9801, 0.5629], ["O", 0.6501, 0.5021, 0.1401], ["O", 0.3092, 0.0825, 0.7103], ["O", 0.9415, 0.0394, 0.3921], ["O", 0.6218, 0.6861, 0.6682], ["O", 0.1347, 0.7649, 0.2362], ["O", 0.8744, 0.4199, 0.8186], ["O", 0.092, 0.5855, 0.5524], ["O", 0.1227, 0.6678, 0.7593], ["O", 0.3155, 0.0112, 0.166], ["Tm", 0.9644, 0.0089, 0.7693], ["O", 0.3653, 0.6186, 0.9069], ["Tm", 0.6795, 0.3306, 0.4335], ["Nb", 0.0086, 0.7189, 0.6205], ["O", 0.8768, 0.2649, 0.3238], ["Tm", 0.0772, 0.4281, 0.4545], ["O", 0.6038, 0.6883, 0.4106], ["Tm", 0.5172, 0.3092, 0.1852], ["O", 0.2687, 0.2055, 0.9322], ["O", 0.5104, 0.8065, 0.1399], ["O", 0.7937, 0.2316, 0.0664], ["Tm", 0.8016, 0.1056, 0.2355], ["O", 0.7215, 0.9714, 0.3608], ["O", 0.8397, 0.767, 0.2066], ["Tm", 0.7035, 0.7518, 0.8249], ["O", 0.6428, 0.5818, 0.8989], ["O", 0.5296, 0.8421, 0.8785], ["O", 0.6964, 0.4361, 0.619], ["O", 0.3283, 0.1061, 0.4491], ["O", 0.0107, 0.4945, 0.2768], ["O", 0.778, 0.4979, 0.3868], ["Nb", 0.9533, 0.1746, 0.4731], ["O", 0.9081, 0.743, 0.4777], ["O", 0.9111, 0.4658, 0.0592], ["Tm", 0.455, 0.2517, 0.8948], ["O", 0.8519, 0.7098, 0.9766], ["O", 0.108, 0.1562, 0.1698], ["Tm", 0.5574, 0.0624, 0.4522], ["O", 0.4377, 0.4132, 0.023], ["O", 0.1476, 0.6148, 0.0015], ["Tm", 0.1779, 0.5811, 0.2081], ["O", 0.5325, 0.0733, 0.8501]]}, "run_times": ["r²SCAN and HSE06 on the channel's crystal in our DFT code (8 atoms): 28 s on 16 vCPUs (AMD EPYC).", "melt, quench and vibrations of the glass with PET-MAD, 6 runs (97 atoms): 1,325 to 2,399 s each on 4 vCPUs (AMD EPYC, Intel Xeon).", "r²SCAN relaxation of the glass in our DFT code, 6 runs (97 atoms): 447 to 767 s each on 16 vCPUs (AMD EPYC, Intel Xeon).", "levels of the glass in our DFT code, once with HSE06 and twice with dielectric-dependent PBE0, 6 runs (97 atoms): 225 to 471 s each on 16 vCPUs (AMD EPYC, Intel Xeon).", "melt and quench of the insulator on the channel with PET-MAD, 10 runs (235 atoms): 542 to 2,800 s each on 16 vCPUs (AMD EPYC, Intel Xeon).", "r²SCAN relaxation of the stack in our DFT code, 10 runs (235 atoms): 263 to 876 s each on 16 vCPUs (AMD EPYC, Intel Xeon)."]}